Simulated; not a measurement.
{"formula": "LiMg2RuH7", "space_group": "P6_3/mmc", "property": "doping limits", "method": {"name": "r²SCAN supercells of the charged native defects, at one k-point, corrected for their size, and set against HSE06's band edges", "program": "VASP 6.6.1, with our DFT code for the band edges and the permittivity, and pydefect 0.10.1 for the correction", "known_error": "Where two crystals' limits differed by 0.75 eV or more, the one with the lower value had reached the higher measured carrier density in 26 of 26 p-type pairs, mostly against three oxides, and 36 of 47 n-type ones, and in wide gaps the limits can be too hopeful by 0.7 eV or more."}, "notes": ["The limits are from vacancies of Li, Mg, Ru and H; interstitial Li, Mg, Ru and H; the antisites Li on H, Mg on H, Mg on Li, Ru on H, Ru on Li, H on Mg, H on Ru, Li on Mg and Li on Ru. Net charges are in brackets, with any spin. With its electrons paired, each is taken at its usual charges, or, if it has none, at growing charges of both signs, up to one that is too great for it, and beyond 4 only as far as its ions' full charges lead. Unpaired electrons are tried where one of those states has a level for them. A listed state needn't be the defect's stable one anywhere in the gap, and at a high charge may include carriers that the host traps beside it. The supercell has 88 atoms, and its images lie 9.4 Å apart. There, at one mean-value k-point, away from Γ, VASP relaxed 85 defect structures with PBEsol, and then, with r²SCAN, each defect's best at each charge that it held. A relaxation stops, often at its first step in the second functional, once it is predicted to gain under 4 meV more in the first or 8 meV in the second, and that gain is counted. One that runs out of steps may have up to 50 meV left. The size correction (after Kumagai and Oba) uses a static permittivity of 6 to 22 by axis.", "A limit is the Fermi level at which the first of these native defects costs nothing, and says nothing of whether a dopant dissolves or is shallow.", "The remaining notes are on the crystal's structure and ground state.", "The gap in r²SCAN is typically 20 to 30% too narrow, by our tests."], "structure": {"cell": {"a": 4.676, "c": 10.605}, "sites": [["Li", "2b", 0, 0, 0.25], ["Mg", "4f", "1/3", "2/3", 0.0755], ["Ru", "2a", 0, 0, 0], ["H", "2c", "1/3", "2/3", 0.25], ["H", "12k", 0.1658, 0.3316, 0.5951]], "relaxed_in": "r²SCAN", "starting_structure": "a measured one, of the deuterated compound, from the Crystallography Open Database"}, "values": {"host_band_gap_eV": 4.54, "p_type_limit_above_valence_band_eV": null, "n_type_limit_below_conduction_band_eV": 0.83, "growth_for_these_limits": "the one that needs the least gas", "are_only_lower_bounds": true}, "ground_state": {"method": "r²SCAN", "program": "our DFT code", "energy_above_hull_meV_per_atom": 0, "magnetic_order": "none"}, "notes_on_the_results": {"notes": ["Aligned by the mean electrostatic potential, HSE06's valence-band top lies 0.70 eV below r²SCAN's, and its conduction-band bottom 0.34 eV above r²SCAN's, whose gap is 3.51 eV with the supercell's settings. In compounds of Ru, HSE06's gap may err either way, and the limits with it, which we haven't checked. The chemical potentials are bounded by the crystal's competing phases, calculated in our DFT code with r²SCAN at 0 K, and by H₂ at 1000 K and 1 bar, with free energies from CODATA and the NIST-JANAF tables. Any lower form of its own formula is ignored.", "p-type limit: not settled, since the whole cell rearranged around one form of Mg on H (3+), which might pin first. The structures that did settle put it at 3.02 eV or more, counted from the valence-band top into the gap. With the Fermi level at that value, Mg on Li (+) costs nothing. This is with chemical potentials, counted from the elements at 0 K, of −0.50 eV for Li, −0.12 eV for Mg, −0.77 eV for Ru and −0.44 eV for H, in equilibrium with solid LiH from the Materials Project, solid Li₄RuH₆ from the Materials Project and solid Mg₂RuH₄ from the Materials Project. By these energies the crystal can't form from H₂ at 1000 K and 1 bar (−0.71 eV for H), so the growth that needs the least of that gas is taken, whether or not it is the best. For p-type doping it is usually the worst.", "In that growth, with the Fermi level at the valence-band top, the formation energies, in the order in which the donors would pin it, are −3.02 eV for Mg on Li (+), −2.92 eV for interstitial Li (+), −5.46 eV for Li on H (2+), −5.02 eV for interstitial Mg (2+), −7.48 eV for Mg on H (3+), −2.49 eV for the H vacancy (+), −9.13 eV for Li on H (4+), −4.31 eV for Mg on H (2+, spin 1/2), −2.11 eV for Mg on H (+), −2.07 eV for Li on H (+, spin 1/2), −5.95 eV for Li on H (3+, spin 1/2), −1.64 eV for interstitial Mg (+, spin 1/2), −1.55 eV for interstitial H (+), −2.73 eV for interstitial Ru (2+), −3.78 eV for interstitial Ru (3+, spin 1/2), −3.64 eV for Ru on H (3+, spin 1), −4.74 eV for Ru on H (4+, spin 1/2), −2.10 eV for Ru on H (2+, spin 1/2), −0.80 eV for Ru on Li (2+, spin 1/2), −0.36 eV for Ru on H (+), 0.07 eV for interstitial Ru (+, spin 1/2) and 1.92 eV for Ru on Li (+). For a lower form of Ru on H (3+, spin 1) there is only a rough estimate from PBEsol, by which it would pin the Fermi level later. Mg on Li (+) has 9 H at 2.16 to 2.50 Å and 2 Ru at 2.63 Å, where Li had 7 H at 2.12 to 2.70 Å and 2 Ru at 2.65 Å.", "n-type limit: 0.83 eV, counted from the conduction-band bottom into the gap. With the Fermi level there, Li on Mg (−) costs nothing. This is with chemical potentials, counted from the elements at 0 K, of −0.50 eV for Li, 0.00 eV for Mg, −1.02 eV for Ru and −0.44 eV for H, in equilibrium with elemental Mg, solid LiH from the Materials Project and solid Mg₂RuH₄ from the Materials Project. By these energies the crystal can't form from H₂ at 1000 K and 1 bar (−0.71 eV for H), so the growth that needs the least of that gas is taken, whether or not it is the best. For p-type doping it is usually the worst.", "In that growth, with the Fermi level at the conduction-band bottom, the formation energies, in the order in which the acceptors would pin it, are −0.83 eV for Li on Mg (−), −0.56 eV for the H vacancy (−), −0.55 eV for the Li vacancy (−), −0.79 eV for the Mg vacancy (2−), 0.00 eV for interstitial H (−), 1.51 eV for Ru on H (3−), 1.09 eV for the Ru vacancy (2−), 1.17 eV for Ru on H (2−, spin 1/2), 0.65 eV for Mg on H (−), 1.35 eV for Li on Ru (−), 1.35 eV for H on Mg (−), 1.97 eV for the Mg vacancy (−, spin 1/2), 2.09 eV for Ru on H (−), 2.75 eV for H on Ru (−) and 3.81 eV for the Ru vacancy (−, spin 1/2). Where a defect costs more at a greater charge, by these energies it never takes that charge with the Fermi level in the gap. Li on Mg (−) has 4 H at 1.86 to 2.26 Å, where Mg had 4 H at 1.85 to 2.26 Å.", "Li on H (2−), Li on H (−), Mg on H (3−) and Mg on H (2−) are left out, since each doesn't hold that charge here, and gives electrons to the conduction band or to distant atoms. Whether a defect holds a charge was tested only in PBEsol or r²SCAN, so a state that is left out might be held with the Fermi level between r²SCAN's band edge and HSE06's. Ru on Mg wasn't calculated, being neutral at the ions' usual charges. But such an added ion may take another charge, so a limit may be too hopeful."]}, "run_times": {"this_property": ["Our DFT code, r²SCAN single point (22 atoms, 75 k-points): 7 s on 4 vCPUs (Intel Xeon).", "Our DFT code, HSE06 single point with band energies (22 atoms, 32 k-points, bands at 1 k-point): 15 s on 16 vCPUs (Intel Xeon).", "Our DFT code, r²SCAN single point with band energies (22 atoms, 108 k-points, bands at 4 k-points): 9 s on 4 vCPUs (Intel Xeon).", "Our DFT code, r²SCAN DFPT Γ-point phonons, permittivity and Born charges with their ground state (22 atoms, 75 k-points, further k-points of its own for the field's response): 27 s on 16 vCPUs (AMD EPYC).", "pydefect, finite-size charge corrections, 123 runs: 2 to 4 s each on 4 vCPUs, summing to 6.7 min.", "Its runs, timed or not, include those on the perfect crystal, and any on an element, but not those behind its hull of competing phases."]}}